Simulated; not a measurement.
{"formula": "C8H6O5Zn", "space_group": "Pca2_1", "property": "effective masses", "method": {"name": "r²SCAN+rVV10 without spin–orbit coupling or phonons, as the bare bands' conductivity masses, averaged over each edge's carriers at 300 K", "program": "The DFT code and BoltzTraP2 26.3.1"}, "notes": ["The layers lie in the ac plane.", "A carrier's mass is the harmonic mean over directions.", "The distance to the next band is the least at one k-point, among the states within 0.1 eV of the edge.", "A density-of-states mass gives the effective density of states at 300 K, and can lie under the conductivity mass where a band isn't parabolic.", "Values are capped at 50 mₑ. A heavier mass is only rough, and the interpolation's noise can make it far too light.", "Coordinates of k are in the reciprocal axes of the conventional cell.", "The remaining notes are on the crystal's structure and ground state.", "The gap in r²SCAN+rVV10 is typically 20 to 30% too narrow, by our tests."], "caution": "Some of these results are doubtful; see the notes after them.", "values": {"electron_mass_mₑ": 4.4, "electron_masses_by_direction_mₑ": {"along c": 3.0, "along b": 5.0, "along a": 6.4}, "electron_mass_within_layers_mₑ": 4.1, "electron_density_of_states_mass_mₑ": 3.5, "effective_density_of_conduction_states_at_300_K_per_cm3": 1.7e+20, "conduction_bottom_at": "zone-boundary point k = (0, 0.5, 0)", "distance_to_the_next_conduction_band_eV": 0.0, "hole_mass_mₑ": 6.4, "hole_masses_by_direction_mₑ": {"along a": 2.5, "along b": 21, "along c": "over 50"}, "hole_mass_within_layers_mₑ": 4.8, "hole_density_of_states_mass_mₑ": 9.4, "effective_density_of_valence_states_at_300_K_per_cm3": 7.2e+20, "valence_top_at": "near k = (0, 0.31, 0)", "distance_to_the_next_valence_band_eV": 0.0}, "structure": {"cell": {"a": 8.279, "b": 5.947, "c": 16.781}, "sites": [["Zn", "4a", 0.1414, 0.0962, -0.0004], ["H", "4a", -0.0015, 0.4526, 0.4053], ["H", "4a", 0.0419, 0.595, 0.6514], ["H", "4a", 0.0809, 0.76, 0.7859], ["H", "4a", 0.1391, 0.3834, 0.5274], ["H", "4a", 0.1686, 0.9915, 0.2573], ["H", "4a", 0.19, 0.5132, 0.0251], ["C", "4a", 0.0082, 0.5009, 0.7042], ["C", "4a", 0.0149, 0.5259, 0.3468], ["C", "4a", 0.0299, 0.5937, 0.7792], ["C", "4a", 0.0594, 0.7132, 0.1963], ["C", "4a", 0.083, 0.8139, 0.1164], ["C", "4a", 0.0886, 0.7358, 0.339], ["C", "4a", 0.1105, 0.8294, 0.2638], ["C", "4a", 0.1558, 0.8524, 0.4097], ["O", "4a", 0.0498, 0.7017, 0.0542], ["O", "4a", 0.088, 0.8412, 0.4774], ["O", "4a", 0.1386, 0.0124, 0.1121], ["O", "4a", 0.213, 0.9582, 0.9003], ["O", "4a", 0.2539, 0.3899, 0.0019]], "relaxed_in": "r²SCAN+rVV10", "starting_structure": "a measured one from the Crystallography Open Database"}, "ground_state": {"method": "r²SCAN+rVV10", "program": "dft", "energy_above_hull_meV_per_atom": 151, "magnetic_order": "none"}, "notes_on_the_results": {"notes": ["Holes, whose edge lies at a point near k = (0, 0.31, 0): 2.46 mₑ along a, 21.2 along b and 82 along c, with a harmonic mean of 6.44. Within the layers the mass runs from 2.46 mₑ along a to 82 along c, with a harmonic mean of 4.78, or 4.69 with the heavier counted as 50. Their density-of-states mass, with all bands and valleys, is 9.41 mₑ. At the edge's own wavevector, the next band lies 0.02 eV lower. Among the states within 0.1 eV of the edge, that vertical distance falls to zero.", "HSE06 puts the valence top at zone-boundary point k = (0, 0.5, 0), so the holes' masses may differ from these."], "on_the_method": {"known_error": "We have no test on bands as narrow as its electrons' and holes', whose masses depend strongly on the functional, and whose real carriers often hop as small polarons."}}, "run_times": {"this_property": ["r²SCAN+rVV10 single point with band energies, 7 runs (80 atoms, 12 k-points): from 15 s (bands at 1 k-point) to 10 min (bands at 320 k-points) on 16 vCPUs (Intel Xeon), summing to 21 min.", "BoltzTraP2, band interpolation and Boltzmann transport (80 atoms, 18 bands, 248 irreducible k-points): 7 s on 4 vCPUs (AMD EPYC).", "Together these used 5.6 vCPU-hours."]}}